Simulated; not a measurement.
{"material": "amorphous Hf₅₅Y₃₆Al₉ oxide", "nominal_atomic_percent": {"Al": 3.24, "Hf": 19.82, "O": 63.96, "Y": 12.97}, "how_its_cells_were_made": "The learned potential PET-MAD-S 1.6 cooled 6 melts of about 99 atoms (starting temperature 4300 to 4500 K) at 95 to 99 K/ps, with its pressure corrected to DFT's, to 45% of their starting temperature, and then to 300 K in a few ps. VASP, in r²SCAN+rVV10 without spin, then relaxed each glass's atoms and volume at 0 K. Springs kept the hot anions from pairing. So fast a quench leaves more disorder than a real glass has, and the composition may really crystallise or unmix.", "cell": "Number 6 of 6. One cell's values scatter about the glass's.", "atoms_in_the_cell": {"Al": 3, "Hf": 20, "O": 64, "Y": 13}, "structure": {"method": "A learned potential's quench, last relaxed in r²SCAN+rVV10 by our DFT code.", "cubic_cell_side_angstrom": 10.847, "positions_angstrom": {"Al": [[3.93, 5.97, 2.33], [7.99, 2.67, 8.69], [8.62, 8.28, 2.48]], "Hf": [[9.09, 8.69, 7.25], [1.28, 9.91, 8.5], [0.24, 9.42, 1.64], [6.35, 4.5, 3.17], [0.33, 2.06, 0.05], [10.43, 1.35, 7.33], [9.71, 4.76, 2.01], [3.5, 10.45, 0.51], [3.12, 8.82, 3.32], [2.2, 1.4, 3.47], [7.6, 2.35, 1.03], [8.72, 10.41, 10.22], [4.55, 5.08, 8.14], [10.81, 6.67, 4.43], [3.7, 10.54, 6.23], [5.69, 8.07, 1.15], [10.13, 7.41, 10.11], [5.7, 2.13, 6.01], [8.48, 1.56, 4.35], [0.01, 3.44, 4.89]], "O": [[0.62, 7.68, 0.76], [10.07, 5.17, 5.84], [7.72, 4.51, 1.64], [2.94, 5.12, 1.15], [0.69, 3.02, 6.95], [9.25, 3.36, 3.52], [4.54, 9.41, 4.68], [7.81, 1.01, 2.54], [4.7, 9.74, 2.09], [9.63, 5.66, 0.08], [9.35, 6.69, 2.78], [5.64, 6.12, 1.83], [2.56, 4.82, 7.5], [4.11, 3.77, 9.55], [6.46, 5.68, 8.31], [6.78, 1.93, 7.71], [7.68, 9.58, 8.73], [9.03, 8.72, 0.68], [1.56, 2.25, 1.56], [9.72, 9.55, 3.09], [1.31, 0.34, 6.8], [10.41, 0.16, 0.52], [2.94, 9.26, 7.59], [9.22, 1.41, 9.06], [7.16, 0.64, 10.78], [9.6, 2.98, 0.82], [2.31, 10.42, 4.52], [6.92, 8.44, 2.73], [6.78, 7.38, 10.48], [8.79, 4.16, 8.29], [4.46, 6.7, 6.53], [4.14, 1.34, 7.38], [9.48, 10.59, 6.49], [4.34, 4.44, 3.28], [9.57, 7.97, 5.36], [2.14, 9.43, 10.27], [0.93, 6.72, 9.08], [7.29, 7.77, 6.69], [6.89, 0.6, 5.09], [6.82, 2.99, 4.49], [10.21, 9.31, 9.14], [6.85, 5.76, 4.64], [2.01, 10.22, 2.02], [4.23, 1.33, 4.79], [9.28, 2.44, 6.04], [0.98, 3.58, 9.74], [0.96, 1.03, 9.12], [0.49, 8.61, 7.04], [1.63, 6.33, 5.46], [3.77, 1.2, 10.22], [5.35, 9.89, 7.26], [5.84, 2.75, 1.85], [5.03, 9.46, 10.36], [9.2, 6.84, 8.34], [3.94, 6.8, 9.11], [0.04, 1.28, 4.21], [7.09, 3.2, 10.1], [3.79, 6.93, 3.85], [3.6, 7.68, 1.47], [4.93, 3.94, 6.42], [0.37, 4.93, 3.37], [2.02, 3.11, 4.5], [3.75, 1.22, 2.15], [1.1, 8.23, 3.54]], "Y": [[5.62, 0.43, 8.95], [7.97, 5.6, 6.61], [5.84, 8.05, 8.5], [5.64, 0.57, 3.18], [3.78, 3.09, 0.87], [7.57, 5.34, 10.19], [3.3, 4.94, 5.17], [5.82, 7.68, 5.04], [2.55, 2.59, 8.36], [0.2, 9.88, 5.05], [2.35, 7.19, 7.29], [2.45, 6.76, 10.7], [0.08, 4.84, 8.13]]}}, "density": {"method": "The volume that VASP's r²SCAN+rVV10 gave after the learned potential's quench.", "known_error": "It was 4% from the measured density (root mean square) in 45 oxide glasses and dense films.", "g_per_cm3": 7.59}, "thermal_conductivity": {"method": "Calculated by the harmonic theory of Allen and Feldman, in r²SCAN+rVV10 without spin, by our plane-wave PAW DFT code. That relaxed the cell's atoms again at its volume, to 0.003 eV/Å, and found its force constants by perturbation theory, at 500 eV and Γ. They were interpolated to 4×4×4 wavevectors, with the long-ranged forces of the Born charges. A mode's diffusivity sums its couplings to the others by the heat flux, and we gave that sum's delta function a Gaussian's standard deviation of 1.1 meV, which is four spacings of the lower half of the modes. The modes have Bose–Einstein statistics, and the structure is frozen at every temperature. Anharmonicity, the long free paths of sound waves, any electrons' heat and a film's interfaces are left out.", "known_error": "It usually reads low, and it failed its check on films. For about 55 bulk oxide glasses at room temperature, it gave a median 0.8 of the measured value, and 0.65 to 1.1 for eight in ten. About a quarter of those were measured as diffusivities, which we multiplied by our own heat capacities. For 19 oxide and nitride films the median was 0.8 too, but that range was 0.5 to 1.6, and it predicted the changes between one laboratory's films no better than assuming none. In–Zn and In–Ga–Zn oxides read 0.45 to 0.75, and no oxide of Hf or Zr could be checked. Other temperatures are nearly unchecked, and the cold values can be much lower still, as Si₃N₄'s was at 100 K.", "at_300_k_w_per_m_k": 0.825, "along_x_y_and_z_at_300_k_w_per_m_k": [0.803, 0.809, 0.865], "by_temperature_w_per_m_k": {"100 K": 0.41, "150 K": 0.569, "200 K": 0.685, "250 K": 0.768, "300 K": 0.825, "400 K": 0.896, "500 K": 0.935, "600 K": 0.958}}, "dielectric_response": {"method": "Perturbation theory in r²SCAN+rVV10 by our DFT code, on a shifted 2×2×2 mesh, with the ions' part from the harmonic modes at Γ. One soft mode can dominate that part in a cell.", "known_error": "These weren't themselves checked against measurements. In 356 oxide cells both constants were a median 2% above those of a method in VASP, whose static constant erred by about 25% against measured oxides. That one was 1.6 to 1.8 times too high for five of nine films with much La or Zr, and only 0.4 to 0.6 of the four highest measured constants, those of Nb₂O₅, SrTa₂O₆, LaLuO₃ and a bismuth borate.", "electronic_dielectric_constant": 4.11, "static_dielectric_constant": 20.0, "mean_born_charges_e": {"Al": 2.84, "Hf": 4.82, "O": -2.42, "Y": 3.85}}, "run_times": ["r²SCAN+rVV10 relaxation, perturbation theory with a field and Allen–Feldman sums in our DFT code (100 atoms): 701 s on 16 vCPUs (AMD EPYC)."]}